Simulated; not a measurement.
{"title": "Solution and diffusion of Cl in amorphous TiN", "host": "amorphous TiN", "guest": "Cl", "method": "Plane-wave PAW DFT in VASP 6.6.1, as means over periodic cells of 100 to 120 atoms that learned potentials quenched. The learned potential PET-MAD-S 1.6 mapped the guest's sites and hops. r²SCAN chose among them, and relaxed the lowest site and the highest saddle. PBEsol and RPBE are single points on those structures, scaled to their own volumes of the host, and may themselves prefer others. The searches, relaxations and vibrations used 400 eV, the k-point (¼, ¼, ¼), Gaussian smearing of 0.15 eV and, for most elements, cheaper PAW files. The final single points used 500 eV, a shifted 2×2×2 mesh and smearing of 0.1 eV, extrapolated to none, with the files N_GW_new, Cl_h, Ti_sv. Atoms were moved without spin. r²SCAN's final run was repeated from starting moments for the glass alone, and for another structure if that or a rough test of its own gained over 0.01 eV. The lower counts, and the other methods have no spin. r²SCAN favours moments, so a few μB in a cell needn't mean that the real glass is magnetic. The potential's own forces on the glass alone were subtracted from it, and we added weak springs against the glass's rearrangements, which it puts too low. Sites and tops were ranked by DFT's single points, less the potential's estimate of their further relaxation, and it also chose the steps of DFT's relaxations. The highest saddle was converged on DFT's forces, has a negative curvature along its mode, and was relaxed to both sides. The energies of the other sites and tops are r²SCAN's single points at structures that the potential relaxed, and so are too high, and can lie over the converged saddle. The chain's neighbours and jumps are all the potential's, and its sample of places is spread evenly over the potential's ranking.", "lab_check": "This sort of case hasn't been checked against measurements. For H in metallic glasses, the same calculation mostly gave barriers that were too high, by 30 to 80%, and too low a D.", "known_errors": "Six cells with H, O or F were repeated in r²SCAN in four ways: on a 3×3×3 mesh, at 600 eV with more exact PAW files, relaxed on the final settings, and in a second program (our DFT code). The activation energy of diffusion moved by at most 0.08 eV or 6%, and the solution energy by at most 0.03 eV or 14% for H, and 0.11 eV or 3% for O and F. The search can err by more. A harder map, from another seed, changed neither energy in three cells with H. In six with O or F it left the solution energy alone, and changed the activation energy by −7 to +3%, or once by −13% through a fall of the glass's own. In three with Cl it moved the solution energy by −0.9 to +0.2 eV (up to 70%), and the activation energy by −8 to +39%. Relaxing four more sites in DFT gave a lower total energy in 2 of 12 cells with O or F, by 8 and 24% of the activation energy, perhaps through falls of the glass's own. No other guest had these tests. They came before a further search, with the guest in each host atom's place, which a cell names if it had it. Between the cells of one glass, the activation energy of diffusion has a standard deviation of about 15%. The solution energy's is 0.06 eV for H in alloys and 0.2 eV in nitrides and carbides (of a typical 0.4 eV), 0.2 to 0.3 eV for N, O and F (about 10%), 0.3 to 0.4 eV for B, C and Cl (35 to 50%), and 0.2, 0.45 and 0.7 eV for He, S and Ar (about 20%). Br's is 0.7 eV, as large as its typical value. A smaller difference between two hosts may be chance.", "the_host": {"cells": "2 periodic cells with no surface, chosen from four or five for a low energy and no strong Bragg peak, though so small a cell can be partly ordered or demixed. Learned potentials quenched them from the melt (PET-MAD-S 1.6 at about 700 and 2000 K/ps), with springs to keep hot anions from pairing. The learned PET-MAD-S 1.6 annealed each briefly and kept whichever of 340 or more local disturbances, swaps of unlike atoms among them, lowered it, and r²SCAN relaxed it to about zero stress, in our DFT code, which also gave its density and modulus. Such a glass can still settle further, and a deposited film can be more porous, less pure or crystalline.", "atoms_in_a_cell": {"N": 60, "Ti": 60}, "density_g_cm3": 4.77, "rough_bulk_modulus_GPa": 200.0}, "definitions": "The guest is one added, neutral atom in a cell of fixed size. No atom is taken out, so a slow reaction with the film could end lower. Its solution energy is that of the lowest site found, over the glass and one atom's share of Cl₂ gas, in the same method. The activation energy of permeation is that of the highest saddle on the lowest chain of hops found that repeats without end, in whichever direction is easiest, from the same zero, and can be negative. That of diffusion is the difference of the two. Both are for a dilute guest that has found the lowest site, with no pores, surfaces or other guests, and none of the three includes vibrations. A chain restores the glass once in each period, so any easier way that leaves it changed, as by trading places with its atoms, is missed. Sites at which the potential shows that the glass has had a fall of its own aren't used. Where DFT still finds that the glass's moves at the site or the saddle lower it without the guest, that energy counts from the lower glass. The guest's own damage can hide such a fall, and none is taken out of the total energies of the chain and the other places. Vibrations are the guest's own, harmonic, with the host held, and at the saddle the two highest count. All three can be real there, since the unstable mode also moves the host. A zero-point term is to be added to its energy. D can be off by several orders of magnitude, and by most when cold. It's the chain's mean squared jump times the quantum harmonic rate from the lowest site over the highest saddle, with no tunnelling, no other sites filled and no other saddles. Its mean over the cells is geometric. A partial volume comes from the rise in pressure and the host's rough bulk modulus, and so does the estimated change at a relaxed volume, which isn't included in any value. Neighbours are at most 15% farther than the nearest atom, or 28% once each distance is divided by the sum of the two covalent radii. atoms_near gives the x, y and z from the guest, in Å, of the atoms within 3.4 Å. Charges are Bader's.", "means_over_the_cells": {"solution_energy_eV": {"r²SCAN": -1.92, "PBEsol": -1.91, "RPBE": -1.23}, "activation_energy_of_permeation_eV": {"r²SCAN": 2.19, "PBEsol": 2.15, "RPBE": 2.58}, "activation_energy_of_diffusion_eV": {"r²SCAN": 4.11, "PBEsol": 4.05, "RPBE": 3.81}, "zero-point_terms_eV": {"r²SCAN": {"solution_energy": 0.03, "activation_energy_of_permeation": 0.03, "activation_energy_of_diffusion": 0.0}}, "log10_of_D_in_m²_per_s": {"25 °C": {"r²SCAN": -76.5, "PBEsol": -75.6, "RPBE": -71.4, "spread": 5.0}, "100 °C": {"r²SCAN": -62.5, "PBEsol": -61.8, "RPBE": -58.5, "spread": 4.0}, "400 °C": {"r²SCAN": -37.8, "PBEsol": -37.4, "RPBE": -35.6, "spread": 2.2}}, "log10_of_the_ideal_gas's_pressure_in_bar_that_half_fills_the_lowest_site": {"25 °C": {"r²SCAN": -54.7, "PBEsol": -54.3, "RPBE": -31.4, "spread": 23.3}, "100 °C": {"r²SCAN": -41.8, "PBEsol": -41.5, "RPBE": -23.2, "spread": 18.6}, "400 °C": {"r²SCAN": -19.2, "PBEsol": -18.9, "RPBE": -8.8, "spread": 10.3}}}, "methods_agree_on_the_sign_of": {"solution_energy": true, "activation_energy_of_permeation": true}, "methods'_spread_as_a_%_of_the_activation_energy_of_diffusion": 7, "by_cell": {"cell 1": {"search": "On the potential, 220 starts, 100 shakes of the lower sites and 360 rough paths gave sites at 83 places over 1 Å apart, and 27 saddles. No saddles were found to join 17 of the paths that were refined, which count by their highest points. Of its 166 minima, 8 weren't used, as the glass there had made a move that, on the potential, also lowers it without the guest. In its further search for the lowest site, 1650 starts had the guest in a host atom's place, and that atom in a hole beside it.", "solution_energy_eV": {"r²SCAN": -1.65, "PBEsol": -1.6, "RPBE": -0.91}, "activation_energy_of_permeation_eV": {"r²SCAN": 1.92, "PBEsol": 1.84, "RPBE": 2.4}, "activation_energy_of_diffusion_eV": {"r²SCAN": 3.56, "PBEsol": 3.43, "RPBE": 3.31}, "r²SCAN": {"lowest_site": {"charge_e": -0.81, "cell's_moment_μB": {"with_the_guest": 0.0, "glass_alone": 0.0}, "wavenumbers_per_cm": "242, 250, 328", "partial_volume_Å³": 9.5, "estimated_change_at_a_relaxed_volume_eV": -0.16, "host's_largest_move_Å": "Ti 4.06", "without_the_guest": "the glass relaxes to another state, at -0.10 eV on the searches' settings", "atoms_near": "Ti 1.50 0.18 1.82; Ti 1.19 -1.09 -1.86; Ti 1.24 2.07 -0.77; Ti -1.33 -2.12 -0.76; N -2.66 -0.13 -0.14; Ti -1.95 0.70 -1.84; N 1.06 -1.85 1.76; N -0.68 -0.72 -2.65; N -0.71 2.83 0.10; N 2.12 1.97 1.12; N 0.11 0.66 3.06; N 1.86 0.82 -2.39; N 0.54 -3.04 -0.78; Ti -2.48 1.91 0.64; Ti 0.31 2.78 1.81"}, "highest_saddle": {"neighbours_Å": "Ti 2.34, Ti 2.39, Ti 2.44, N 2.55, N 2.60, Ti 2.62, N 2.68, Ti 2.97", "charge_e": -0.74, "cell's_moment_μB": {"with_the_guest": 0.0, "glass_alone": 0.0}, "wavenumbers_per_cm": "268, 303, 343", "partial_volume_Å³": 13.4, "estimated_change_at_a_relaxed_volume_eV": -0.12, "host's_largest_move_Å": "N 1.46", "without_the_guest": "the glass relaxes back", "atoms_near": "Ti -1.13 -1.89 0.78; Ti -0.35 1.83 1.49; Ti -0.91 0.01 -2.26; N -1.67 1.65 -0.99; N 2.57 -0.20 -0.34; Ti -2.49 0.49 0.66; N -1.05 0.06 2.47; N 0.17 -1.74 -2.16; N 0.75 -2.13 1.64; Ti 2.05 -2.14 -0.03; Ti 1.83 -0.38 -2.36; N 1.42 1.66 -2.15; Ti 2.43 1.93 -0.13; N 0.55 3.14 0.17; N -2.84 -1.49 -0.10; Ti -0.32 2.78 -1.81"}, "total_energies_over_the_lowest_site's_on_the_searches'_settings_eV": {"an_even_sample_of_the_places": [["6 Ti", 2.01], ["1 N, 4 Ti", 2.59], ["3 N, 5 Ti", 3.41], ["4 Ti", 3.53], ["3 N, 5 Ti", 3.3], ["1 N, 4 Ti", 3.79], ["2 N, 5 Ti", 4.7], ["5 Ti", 4.67], ["1 N, 5 Ti", 5.24], ["1 N, 6 Ti", 6.07]], "one_period_of_the_chain": [{"from": "2 N, 4 Ti", "site_eV": 3.58, "jump_Å": 0.9, "through": "2 N, 5 Ti", "converged_saddle_eV": 3.75}, {"from": "2 N, 5 Ti", "site_eV": 3.69, "jump_Å": 1.5, "through": "1 N, 4 Ti", "top_eV": 3.85}, {"from": "1 N, 6 Ti", "site_eV": 2.77, "jump_Å": 1.5, "through": "4 Ti", "top_eV": 4.08}, {"from": "1 N, 6 Ti", "site_eV": 3.67, "jump_Å": 1.1, "through": "1 N, 6 Ti", "rough_path's_top_eV": 3.68}, {"from": "2 N, 7 Ti", "site_eV": 1.51, "jump_Å": 0.1, "through": "2 N, 7 Ti", "top_eV": 1.53}, {"from": "1 N, 7 Ti", "site_eV": 1.59, "jump_Å": 0.2, "through": "1 N, 5 Ti", "top_eV": 2.38}, {"from": "1 N, 5 Ti", "site_eV": 2.39, "jump_Å": 0.9, "through": "5 Ti", "rough_path's_top_eV": 3.41}, {"from": "6 Ti", "site_eV": 3.43, "jump_Å": 1.8, "through": "1 N, 4 Ti", "top_eV": 3.84}, {"from": "1 N, 5 Ti", "site_eV": 2.86, "jump_Å": 1.2, "through": "1 N, 5 Ti", "converged_saddle_eV": 3.62}, {"from": "3 N, 5 Ti", "site_eV": 3.16, "jump_Å": 1.6, "through": "1 N, 4 Ti", "rough_path's_top_eV": 3.59}, {"from": "1 N, 6 Ti", "site_eV": 2.38, "jump_Å": 2.5, "through": "2 N, 4 Ti", "rough_path's_top_eV": 3.74}, {"from": "1 N, 6 Ti", "site_eV": 1.14, "jump_Å": 0.5, "through": "5 Ti", "top_eV": 2.06}, {"from": "5 Ti", "site_eV": 1.6, "jump_Å": 1.4, "through": "2 N, 5 Ti", "top_eV": 2.84}, {"from": "1 N, 5 Ti", "site_eV": 2.85, "jump_Å": 1.4, "through": "1 N, 5 Ti", "top_eV": 2.88}, {"from": "3 N, 6 Ti", "site_eV": 1.98, "jump_Å": 0.3, "through": "2 N, 6 Ti", "top_eV": 2.19}, {"from": "2 N, 6 Ti", "site_eV": 2.05, "jump_Å": 3.0, "through": "2 N, 6 Ti", "converged_saddle_eV": 3.57}, {"from": "6 Ti", "site_eV": 2.01, "jump_Å": 2.7, "through": "2 N, 6 Ti", "rough_path's_top_eV": 4.04}, {"from": "1 N, 4 Ti", "site_eV": 1.95, "jump_Å": 0.8, "through": "1 N, 6 Ti", "top_eV": 2.08}, {"from": "1 N, 5 Ti", "site_eV": 2.05, "jump_Å": 2.3, "through": "1 N, 4 Ti", "top_eV": 3.64}]}}}, "cell 2": {"search": "On the potential, 220 starts, 100 shakes of the lower sites and 652 rough paths gave sites at 92 places over 1 Å apart, and 35 saddles. No saddles were found to join 12 of the paths that were refined, which count by their highest points. In its further search for the lowest site, 1608 starts had the guest in a host atom's place, and that atom in a hole beside it.", "solution_energy_eV": {"r²SCAN": -2.19, "PBEsol": -2.21, "RPBE": -1.54}, "activation_energy_of_permeation_eV": {"RPBE": 2.76}, "activation_energy_of_diffusion_eV": {"r²SCAN": 4.65, "PBEsol": 4.67, "RPBE": 4.3}, "r²SCAN": {"lowest_site": {"neighbours_Å": "Ti 2.34, Ti 2.59, Ti 2.66, Ti 2.74, Ti 2.75", "charge_e": -0.79, "cell's_moment_μB": {"with_the_guest": 0.0, "glass_alone": 0.0}, "wavenumbers_per_cm": "157, 249, 335", "partial_volume_Å³": 15.9, "estimated_change_at_a_relaxed_volume_eV": -0.21, "host's_largest_move_Å": "N 2.42", "without_the_guest": "the glass relaxes to another state, at -0.06 eV on the searches' settings, and with only some of those moves to one at -0.13", "atoms_near": "Ti -0.50 0.76 -2.16; Ti -1.68 -0.50 1.91; Ti 0.40 -2.62 0.28; Ti 1.98 1.87 -0.33; Ti 1.97 0.25 1.90; N 0.10 0.24 2.76; N 2.82 0.18 0.13; N -2.05 -0.48 -2.03; N 1.71 -1.75 1.77; Ti 0.11 2.16 2.12; N -3.02 -0.36 0.46; N 0.23 3.16 0.25; N 1.20 2.02 -2.15; N -1.13 -2.43 1.83; N 2.00 -2.47 -0.97; Ti -3.01 1.03 -1.02"}, "highest_saddle": {"charge_e": -0.75, "cell's_moment_μB": {"with_the_guest": 0.0, "glass_alone": 0.0}, "wavenumbers_per_cm": "196, 355, 420", "partial_volume_Å³": 26.3, "estimated_change_at_a_relaxed_volume_eV": -0.39, "host's_largest_move_Å": "N 1.55", "without_the_guest": "the glass relaxes back", "atoms_near": "Ti 0.84 -0.69 1.94; Ti 1.76 -0.35 -1.59; Ti -2.37 -0.41 0.53; Ti 0.27 -2.48 -0.49; N -2.03 0.55 -1.44; N -1.64 1.49 1.35; N 2.57 0.17 0.34; N 0.73 1.54 -1.96; Ti 1.72 2.02 -0.26; N -1.12 -1.39 2.07; Ti -1.56 2.24 -0.39; N 0.19 -1.44 -2.48; N -1.95 -2.22 -0.36; N 1.46 -2.44 1.14; Ti -0.57 0.64 -3.08; Ti -1.83 -1.49 -2.22"}, "total_energies_over_the_lowest_site's_on_the_searches'_settings_eV": {"an_even_sample_of_the_places": [["1 N, 4 Ti", 1.91], ["1 N, 5 Ti", 2.21], ["5 Ti", 3.3], ["4 Ti", 3.57], ["2 N, 5 Ti", 3.84], ["4 Ti", 3.98], ["2 N, 5 Ti", 5.0], ["3 N, 5 Ti", 4.55], ["2 N, 6 Ti", 5.53], ["2 N, 5 Ti", 6.55]], "one_period_of_the_chain": [{"from": "2 N, 8 Ti", "site_eV": 3.09, "jump_Å": 3.3, "through": "1 N, 5 Ti", "converged_saddle_eV": 4.86}, {"from": "1 N, 5 Ti", "site_eV": 4.11, "jump_Å": 0.6, "saddle": "none on the potential"}, {"from": "4 N, 7 Ti", "site_eV": 3.92, "jump_Å": 3.7, "through": "2 N, 5 Ti", "converged_saddle_eV": 4.4}, {"from": "3 N, 5 Ti", "site_eV": 2.76, "jump_Å": 1.0, "through": "3 N, 5 Ti", "rough_path's_top_eV": 2.75}, {"from": "4 N, 6 Ti", "site_eV": 2.29, "jump_Å": 0.8, "saddle": "none on the potential"}, {"from": "3 N, 5 Ti", "site_eV": 2.31, "jump_Å": 0.1, "through": "2 N, 5 Ti", "top_eV": 2.11}, {"from": "2 N, 4 Ti", "site_eV": 1.98, "jump_Å": 1.0, "through": "4 N, 6 Ti", "top_eV": 2.11}, {"from": "3 N, 6 Ti", "site_eV": 2.09, "jump_Å": 0.5, "through": "2 N, 5 Ti", "top_eV": 2.16}, {"from": "2 N, 5 Ti", "site_eV": 2.12, "jump_Å": 0.4, "saddle": "none on the potential"}, {"from": "1 N, 4 Ti", "site_eV": 2.07, "jump_Å": 0.3, "through": "2 N, 4 Ti", "top_eV": 2.12}, {"from": "3 N, 4 Ti", "site_eV": 2.02, "jump_Å": 1.3, "through": "3 N, 5 Ti", "top_eV": 3.45}, {"from": "2 N, 5 Ti", "site_eV": 2.58, "jump_Å": 0.1, "saddle": "none on the potential"}, {"from": "1 N, 6 Ti", "site_eV": 2.21, "jump_Å": 0.5, "through": "1 N, 6 Ti", "top_eV": 2.26}, {"from": "2 N, 6 Ti", "site_eV": 2.26, "jump_Å": 0.1, "through": "2 N, 6 Ti", "top_eV": 2.31}, {"from": "1 N, 6 Ti", "site_eV": 2.17, "jump_Å": 3.1, "through": "2 N, 5 Ti", "top_eV": 5.19}, {"from": "6 Ti", "site_eV": 3.94, "jump_Å": 0.0, "through": "6 Ti", "top_eV": 4.0}, {"from": "6 Ti", "site_eV": 4.06, "jump_Å": 0.3, "through": "6 Ti", "top_eV": 5.0}, {"from": "5 Ti", "site_eV": 3.18, "jump_Å": 0.2, "through": "6 Ti", "top_eV": 3.77}, {"from": "6 Ti", "site_eV": 3.61, "jump_Å": 0.1, "through": "6 Ti", "top_eV": 3.62}, {"from": "1 N, 6 Ti", "site_eV": 3.56, "jump_Å": 1.7, "through": "2 N, 5 Ti", "top_eV": 4.65}, {"from": "4 N, 5 Ti", "site_eV": 4.56, "jump_Å": 0.4, "through": "4 N, 5 Ti", "top_eV": 4.56}, {"from": "3 N, 4 Ti", "site_eV": 4.49, "jump_Å": 0.2, "through": "3 N, 4 Ti", "top_eV": 4.49}, {"from": "4 Ti", "site_eV": 3.98, "jump_Å": 2.6, "through": "2 N, 5 Ti", "rough_path's_top_eV": 4.76}, {"from": "1 N, 4 Ti", "site_eV": 3.1, "jump_Å": 0.2, "through": "1 N, 4 Ti", "top_eV": 3.18}, {"from": "1 N, 4 Ti", "site_eV": 2.62, "jump_Å": 0.4, "through": "1 N, 4 Ti", "top_eV": 2.68}, {"from": "1 N, 3 Ti", "site_eV": 1.83, "jump_Å": 1.3, "through": "1 N, 5 Ti", "top_eV": 3.21}, {"from": "2 N, 4 Ti", "site_eV": 1.71, "jump_Å": 0.1, "through": "3 N, 4 Ti", "top_eV": 1.87}, {"from": "3 N, 4 Ti", "site_eV": 1.94, "jump_Å": 0.0, "through": "3 N, 4 Ti", "top_eV": 1.98}, {"from": "3 N, 4 Ti", "site_eV": 1.99, "jump_Å": 0.1, "through": "2 N, 4 Ti", "top_eV": 1.93}, {"from": "1 N, 4 Ti", "site_eV": 1.91, "jump_Å": 2.8, "through": "3 N, 7 Ti", "top_eV": 3.53}]}}}}, "doubts": ["Some of these results are doubtful; see the notes after them."], "notes_on_the_results": {"doubts": ["In cell 1, some or all of the glass's moves at the lowest site lead, without the guest, to a state 0.12 eV lower in r²SCAN. That energy counts from the lower glass, and the values that rest on it are unsure by as much.", "In cell 1, at the lowest site one of the host's Ti atoms has moved 4.1 Å, to another place. The search can miss lower sites of that sort, and the way to this one wasn't calculated.", "In cell 1, DFT didn't join one of the chain's converged saddles to both sites of its hop, so that hop may have a higher one.", "In cell 1, the motion across the highest saddle is chiefly that of the host's atoms, so the guest's own vibrations give a poor prefactor.", "In cell 2, some or all of the glass's moves at the lowest site lead, without the guest, to a state 0.20 eV lower in r²SCAN. That energy counts from the lower glass, and the values that rest on it are unsure by as much.", "In cell 2, at the lowest site one of the host's N atoms has moved 2.4 Å, to another place. The search can miss lower sites of that sort, and the way to this one wasn't calculated.", "In cell 2, DFT didn't join one of the chain's converged saddles to both sites of its hop, so that hop may have a higher one.", "In cell 2, a site of the chain moved over 1 Å from all its sites when DFT relaxed it, so the chain may not join there as it does on the potential.", "In cell 2, the motion across the highest saddle is chiefly that of the host's atoms, so the guest's own vibrations give a poor prefactor."]}, "run_times": ["r²SCAN relaxation of the glass alone, in VASP, 2 runs (120 atoms): 618 to 642 s each on 16 vCPUs (AMD EPYC, Intel Xeon).", "a map of the guest's sites and hops on the learned potential PET-MAD-S 1.6, 2 runs (121 atoms): 6,234 to 9,158 s each on 32 vCPUs (AMD EPYC).", "r²SCAN single points, relaxations and vibrations at the guest's sites, in VASP, 4 runs (121 atoms): 825 to 4,335 s each on 32 vCPUs (AMD EPYC, Intel Xeon).", "final r²SCAN single point without spin, in VASP, 9 runs (120 to 121 atoms): 868 to 1,972 s each on 32 vCPUs (AMD EPYC, Intel Xeon).", "final r²SCAN single point with spin, in VASP, 2 runs (120 atoms): 1,602 to 3,485 s each on 32 vCPUs (AMD EPYC, Intel Xeon).", "r²SCAN single points with and without spin, in VASP, 7 runs (120 to 121 atoms): 593 to 959 s each on 16 vCPUs (AMD EPYC, Intel Xeon).", "final PBEsol single point without spin, in VASP, 9 runs (120 to 121 atoms): 334 to 1,089 s each on 32 vCPUs (AMD EPYC, Intel Xeon).", "final RPBE single point without spin, in VASP, 9 runs (120 to 121 atoms): 391 to 623 s each on 32 vCPUs (AMD EPYC, Intel Xeon).", "r²SCAN relaxation of the glass with its guest taken out, in VASP, 22 runs (120 atoms): 827 to 2,918 s each on 16 vCPUs (AMD EPYC, Intel Xeon).", "r²SCAN single points, saddles and vibrations along the guest's chains of hops, in VASP, 2 runs (121 atoms): 28,618 to 37,787 s each on 32 vCPUs (AMD EPYC, Intel Xeon).", "the guest in the host's atoms' places, on the learned potential PET-MAD-S 1.6, 2 runs (121 atoms): 3,082 to 3,430 s each on 32 vCPUs (AMD EPYC).", "r²SCAN single points of the guest's gas or crystal, in VASP (2 atoms): 239 s on 16 vCPUs (AMD EPYC).", "PBEsol single points of the guest's gas or crystal, in VASP (2 atoms): 205 s on 16 vCPUs (AMD EPYC).", "RPBE single points of the guest's gas or crystal, in VASP (2 atoms): 205 s on 16 vCPUs (AMD EPYC)."]}